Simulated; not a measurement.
{"formula": "AgCoO2", "space_group": "P6_3/mmc", "property": "point defect", "of": {"defect": "Dy on Ag's site"}, "method": {"name": "r²SCAN supercell at one k-point, searched from several starting structures in PBEsol, corrected for its size, and set against HSE06's band edges, with the 4f electrons of Dy held in the core, as many as Dy³⁺ has", "program": "VASP 6.6.1, with our DFT code for the band edges and the permittivity, and pydefect 0.10.1 for the correction", "known_error": "This sort of defect wasn't checked systematically, but donors' levels deeper than 0.1 eV were 0.4 eV from measured ones on average, and anion vacancies' 0.6 eV; any level at which the 4f shell of Dy gains or loses an electron is missing, and so is any charge that needs one; formation energies were 0.5 eV off for Schottky and Frenkel pairs, nearly all in halides, and a like calculation of neutral oxygen vacancies was 0.8 eV off."}, "notes": ["Charges from +2 to 0 were calculated, in a supercell of 96 atoms whose images lie 9.9 Å apart. There, at one mean-value k-point, away from Γ, VASP relaxed seven defect structures with PBEsol, and then, with r²SCAN, the best at each charge that the defect held. A relaxation stops, often at its first step in the second functional, once it is predicted to gain under 4 meV more in the first or 8 meV in the second, and that gain is counted. One that runs out of steps may have up to 50 meV left. The size correction (after Kumagai and Oba) uses a static permittivity of 11.3 to 13.0 by axis.", "O₂ is taken as no richer than at 1000 K and 1 bar, and all else is at 0 K.", "Only the nearest neighbours are listed, so longer bonds may be left out. The host's Co may turn high-spin beside a defect, which wasn't sought, so lower states may have been missed. HSE06 may make the gap of a non-magnetic compound of Co far too wide, as it does pyrite's by over 1 eV, so levels may lie nearer one edge or both than is given. The edges' error also passes into the formation energies of charged states, and of those with a shallow or localised carrier.", "The remaining notes are on the crystal's structure and ground state.", "r²SCAN puts Cu's and Ag's filled d levels too high, so such a compound's gap is typically 0.8 to 1.5 eV too narrow, and can close."], "caution": "Some of these results are doubtful; see the notes after them.", "values": {"host_band_gap_eV": 2.76, "stable_charges": [2, 1], "further_charges_may_be_stable": true, "transition_levels": [{"charges": "+2/+1", "above_valence_band_eV": null, "below_conduction_band_eV": null}], "formation_energy_with_fermi_level_at_valence_band_top_eV": {"+2": 2.14, "+1": null}, "formation_energy_with_fermi_level_in_mid_gap_eV": 4.9, "growth_for_these_energies": {"favours_the_defect": "most", "chemical_potentials_from_elements_at_0_K_eV": {"Dy": -8.02, "Ag": 0.0}, "in_equilibrium_with": ["elemental Ag", "solid Co₃O₄ from the Materials Project", "solid DyCoO₃ from the Materials Project"]}}, "structure": {"cell": {"a": 2.859, "c": 12.282}, "sites": [["Ag", "2c", "1/3", "2/3", 0.25], ["Co", "2a", 0, 0, 0], ["O", "4f", "1/3", "2/3", 0.0778]], "relaxed_in": "r²SCAN", "starting_structure": "a calculated one from the Materials Project"}, "ground_state": {"method": "r²SCAN", "program": "our DFT code", "energy_above_hull_meV_per_atom": 0, "magnetic_order": "none"}, "notes_on_the_results": {"notes": ["Aligned by the mean electrostatic potential, HSE06's valence-band top lies 1.18 eV below r²SCAN's, and its conduction-band bottom 0.53 eV above r²SCAN's, whose gap is 1.06 eV with the supercell's settings. Unless it is said below, a deep level stays put while those edges move, so its depth changes by that edge's shift.", "At a charge of +2, it has 2 O at 2.13 Å, where Ag had 2 O at 2.12 Å.", "The 4f electrons of Dy are held in the core, so any band edge, level or trapping that they would bring is left out. This method can miss carriers that trap themselves on low-spin Co in its oxides, so it may miss one on Co here, and a shallow level may in truth be deep. No run was made at a negative charge, since the search stops where PBEsol shows no level of the defect's own for more electrons, so such a state isn't ruled out.", "At a charge of +1 no state was found that holds the electron tightly, but it may well trap itself on Co, so that charge's energy and levels aren't settled. At a charge of 0 no state was found that holds the electron tightly, but it may well trap itself on Co, so that charge's energy and levels aren't settled. Whether a charge more negative than +1 is stable isn't known, since that turns on an energy that this method can't give.", "These numbers aren't settled, and are only for information. With the Fermi level at the valence-band top, the formation energy came out at 4.68 eV at a charge of +1 and 7.39 eV at 0. Counted from the valence-band top, the runs put the level (+2/+1) at 2.54 eV and the level (+1/0) at 2.71 eV."]}, "run_times": {"this_property": ["Our DFT code, r²SCAN single point (8 atoms, 128 k-points): 3 s on 4 vCPUs (AMD EPYC 9R45).", "Our DFT code, HSE06 single point with band energies (8 atoms, 300 k-points, bands at 4 k-points): 50 s on 16 vCPUs (Intel Xeon).", "Our DFT code, r²SCAN single point with band energies (8 atoms, 300 k-points, bands at 4 k-points): 6 s on 4 vCPUs (Intel Xeon).", "Our DFT code, r²SCAN DFPT Γ-point phonons, permittivity and Born charges with their ground state (8 atoms, 363 k-points, further k-points of its own for the field's response): 21 s on 16 vCPUs (AMD EPYC).", "pydefect, finite-size charge corrections, 5 runs: 2 to 3 s each on 4 vCPUs, summing to 12 s.", "Its runs, timed or not, include those on the perfect crystal, and any on an element, but not those behind its hull of competing phases."]}}